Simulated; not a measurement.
{"formula": "Cu2MgSiSe2S2", "space_group": "C2", "property": "surface energy and band edges", "of": {"face": "(3 0 -1)", "termination": "CuSeS, with MgSi at 0.11 Å beneath it as cut"}, "method": {"name": "r²SCAN on a slab, with HSE06 for the band edges that are marked so", "program": "dft", "known_error": "In our tests on ten faces, ionisation energies were on average 0.4 eV off in HSE06 and 0.8 in r²SCAN, and up to 1.1 and 1.7 too low (MgO), and seven faces' affinities 0.3 and 0.4 eV off on average, and up to 0.9 and 1.2; the surface energy is untested."}, "notes": ["The band edges are the crystal's own, and leave out the face's states in the gap.", "The cut breaks 2.3 Cu–S (2.28 Å), 2.3 Cu–Se (2.43 Å), 2.3 Mg–Se (2.58 Å) and 2.3 Si–S (2.16 Å) bonds per nm², for the two new faces together.", "The slab is bare and stoichiometric. A learned potential (PET-OMat) chose its cut and starting positions, from which r²SCAN relaxed it, with its middle held. A reconstruction may have been missed.", "The remaining notes are on the crystal's structure and ground state.", "r²SCAN puts Cu's and Ag's filled d levels too high, so such a compound's gap is typically 0.6 to 1.1 eV too narrow, and can close."], "structure": {"cell": {"a": 11.84, "b": 5.529, "c": 5.541, "beta": 117.09}, "sites": [["Cu", "4c", 0.2504, 0, 0.2787], ["Mg", "2a", 0, 0.5118, 0], ["Si", "2b", 0, 0.9853, 0.5], ["Se", "4c", 0.1303, 0.2221, 0.8578], ["S", "4c", 0.1239, 0.7693, 0.3985]], "relaxed_in": "r²SCAN", "starting_structure": "a calculated one from the Open Quantum Materials Database", "slab": {"atoms": 72, "thickness_A": 17.1, "surface_cell": {"a": 5.53, "b": 15.4, "gamma": 90.0}}}, "values": {"surface_energy_J_per_m2": 0.55, "ionisation_energy_eV": 5.46, "electron_affinity_eV": 3.78, "ionisation_energy_hse06_eV": 6.13, "electron_affinity_hse06_eV": 3.64, "gap_at_face_eV": 0.56, "filled_surface_states_above_valence_top_eV": 0.2, "empty_surface_states_below_conduction_bottom_eV": 0.92, "tensile_surface_stress_averaged_over_directions_N_per_m": 0.5, "outer_atoms_move_out_from_slab_middle_A": {"S": 0.31, "Cu": -0.66, "Se": 0.0}}, "ground_state": {"method": "r²SCAN", "program": "dft", "energy_above_hull_meV_per_atom": 22, "magnetic_order": "none"}, "run_times": {"this_property": ["The learned potential PET-OMat, first guess at the structure, which DFT may not use (8 atoms): 12 s on 4 vCPUs (AMD EPYC).", "The learned potential PET-OMat, screening and relaxations of candidate slabs, 3 runs (at most 128 atoms): from 70 s (1 face) to 3.4 min (15 faces) on 16 vCPUs (AMD EPYC), summing to 6.0 min.", "r²SCAN relaxation in a fixed cell, 2 runs (9 k-points, cell with vacuum): 12 s (32 atoms, 3 steps) and 74 s (24 atoms, 5 steps) on 16 vCPUs.", "r²SCAN single point, 3 runs: from 16 s (8 atoms, 80 k-points) to 56 s (32 atoms, 16 k-points, cell with vacuum) on 4 vCPUs, summing to 1.9 min.", "r²SCAN single point with band energies (32 atoms, 16 k-points, bands at 28 k-points, cell with vacuum): 48 s on 16 vCPUs (AMD EPYC).", "r²SCAN single point with band energies (8 atoms, 50 k-points, bands at 1 k-point): 9 s on 4 vCPUs (AMD EPYC).", "HSE06 single point with band energies (8 atoms, 60 k-points, bands at 3 k-points): 30 s on 16 vCPUs (AMD EPYC).", "r²SCAN single point with band energies (8 atoms, 60 k-points, bands at 1 k-point): 10 s on 4 vCPUs (AMD EPYC).", "r²SCAN single point with band energies, 2 runs (bands at 18 k-points, cell with vacuum): 2.5 min (80 atoms, 8 k-points) and 2.7 min (72 atoms, 12 k-points) on 16 vCPUs (AMD EPYC).", "r²SCAN single point, 3 runs: from 17 s (16 atoms, 40 k-points) to 23 s (8 atoms, 216 k-points) on 4 vCPUs (AMD EPYC), summing to 60 s.", "r²SCAN single point, 6 runs (cell with vacuum): from 20 s (48 atoms, 6 k-points) to 62 s (72 atoms, 12 k-points) on 16 vCPUs (AMD EPYC), summing to 3.8 min.", "HSE06 single point, 3 runs (cell with vacuum): from 43 s (24 atoms, 9 k-points) to 2.7 min (48 atoms, 6 k-points) on 16 vCPUs (AMD EPYC), summing to 5.7 min.", "r²SCAN relaxation in a fixed cell, 4 runs (cell with vacuum): from 34 s (48 atoms, 6 k-points, 5 steps) to 76 s (72 atoms, 8 k-points, 6 steps) on 16 vCPUs (AMD EPYC), summing to 4.0 min.", "Together these used 7.5 vCPU-hours.", "These runs were for 3 cuts of its faces together."]}}